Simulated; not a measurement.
{"material": "GaN with P on 2.08% of the anion sites, stress-free", "series": ["Wurtzites with 1 P on anion sites, in a cell of 48 formula units, stress-free: the host changes", "GaN with n P on anion sites, in a cell of 48 formula units, stress-free: the number n changes"], "method": "Plane-wave PAW DFT in our DFT code, with static nuclei, in a neutral periodic cell of 48 formula units, Ga48PN47. Structures were searched with the learned potential PET-MAD, which also proposed the steps, and relaxed on r²SCAN+rVV10's forces at the k-point (¼, ¼, ¼). Values in r²SCAN, PBEsol and LDA are each relaxed again in that functional, on its own lattice, and HSE06's are single points on the r²SCAN+rVV10 structures. Energies, gaps and charges are taken on four k-points that include Γ, after a search for lower electronic states, which also tries spin in the main method, and in the others if the gap is narrow. A gap is between the last filled and the first empty level there, a defect's included. The smooth cutoff is centred at 570 eV, or 510 eV in HSE06. The cell's size and c/a are free, and it keeps its hexagonal shape. Coordinations are Hoppe's effective ones, with their weighted bond lengths. The dopants' and vacancies' sites aren't searched again in the reversed state, so it can differ in energy. Uniform reversal is a climbing elastic band on which the columns of atoms along c are held in step. The atoms are otherwise free. A barrier is its top over the starting state. That top wasn't tested for a second unstable direction, so a lower way may lie beside it. The polarisation is half the charge that a reversal moves along c, by Berry phases. Those phases, and the images' and the reversed state's energies, are at (¼, ¼, ¼). The steepest slope is the field along c at which the band's own path would run downhill throughout. Nothing is relaxed in a field, so it only estimates the intrinsic coercive field. Real films switch by nuclei and moving walls, at lower fields. The free path holds no atoms, and its barrier depends on the cell's size. It was searched with PET-MAD, on which its way between the saddles rests. The other methods have only the saddle that is highest in the main one.", "known_errors": ["The checks against measurements give mean differences, for r²SCAN+rVV10 unless another method is named. Our marks were set beforehand. A value's is in brackets, and changes between compositions or stresses have to be within 50% of their size, with 80% going the right way.", "The polarisation, against the remanent one of AlScN, AlBN, AlYN, AlGdN, GaScN and ZnMgO films: 7% off on 15 values (mark 10%); the changes are 37% off; 6 of 6 go the right way. This met our marks.", "The steepest slope of a uniform reversal's energy against its polarisation, in stress-free cells, against alloy films' coercive fields: 4.0 times as large on 9 values (mark 50%). This missed our marks. In clamped AlScN it's 6 times. Films switch by nuclei and moving walls.", "That slope's relative changes, against those of coercive fields: the changes are 39% off; 12 of 14 go the right way. This met our marks.", "Barriers have no measured values. Other dopants weren't checked, nor the effects of vacancies.", "VASP's r²SCAN+rVV10 differs by 1% on 6 barriers (of 228 meV per formula unit on average).", "In undoped crystals, on 24 barriers (of 409 meV per formula unit on average), the differences from the RPA are 3% for r²SCAN+rVV10, 4% for r²SCAN, 8% for PBEsol, 4% for LDA and 2% for HSE06.", "The free path is searched twice, the second time harder, and the lower sound one is kept. ", "Our DFT code warns that the Berry phases' mesh is coarse, but 2×2×4 k-points changed 7 polarisations by 0.2% at most.", "Another quasi-random arrangement of the dopants changed 12 uniform barriers by 4% on average, and 19 meV per formula unit at most."], "starting_state": {"r²SCAN+rVV10": {"a_A": 3.19, "c_A": 5.199, "c_over_a": 1.629, "mean_u": 0.3766, "least_and_most_buckling_of_a_column_A": [0.51, 0.66], "volume_per_cation_site_A3": 22.91, "by_element": {"Ga": {"coordination": 4.0, "bond_A": 1.95, "bader_charge_e": 1.65}, "N": {"coordination": 4.0, "bond_A": 1.948, "bader_charge_e": -1.66}, "P": {"coordination": 4.0, "bond_A": 2.203, "bader_charge_e": -1.11}}}, "gap_eV": {"r²SCAN+rVV10": 2.08, "HSE06": 2.92}}, "uniform_reversal": {"by the layered hexagonal structure": {"motion": "Each buckled layer flattens, and buckles the other way.", "barrier_meV_per_formula_unit": {"r²SCAN+rVV10": 493.3, "r²SCAN": 497.1, "PBEsol": 469.9, "LDA": 489.2, "HSE06": 492.3}, "polarisation_uC_per_cm2": {"r²SCAN+rVV10": 133.1, "r²SCAN": 132.4, "PBEsol": 132.7, "LDA": 135.4}, "steepest_slope_as_a_field_there_and_back_MV_per_cm": {"r²SCAN+rVV10": [39.2, 38.9], "r²SCAN": [37.1, 37.2], "PBEsol": [37.8, 37.8], "LDA": [39.9, 39.8]}, "reversed_state's_energy_meV_per_formula_unit": {"r²SCAN+rVV10": 0.0, "r²SCAN": 0.0, "PBEsol": 0.0, "LDA": 0.0}, "r²SCAN+rVV10": {"anions'_mean_travel_against_the_cations_A": 1.283, "effective_charge_of_an_anion_over_that_travel_e": -2.97, "images": {"charge_switched_uC_per_cm2": [0.0, 6.5, 18.0, 37.4, 64.4, 96.6, 133.1, 169.5, 201.7, 228.7, 248.1, 259.6, 266.1], "energy_meV_per_formula_unit": [0.0, 24.1, 88.2, 190.8, 324.4, 443.9, 494.1, 444.1, 324.4, 190.5, 88.1, 24.1, 0.0], "largest_force_left_eV_per_A": 0.08}}, "top": {"r²SCAN+rVV10": {"a_A": 3.311, "c_A": 4.771, "c_over_a": 1.441, "mean_u": 0.5, "least_and_most_buckling_of_a_column_A": [0.0, 0.0], "volume_per_cation_site_A3": 22.65, "by_element": {"Ga": {"coordination": 3.4, "bond_A": 1.931, "bader_charge_e": 1.69}, "N": {"coordination": 3.4, "bond_A": 1.93, "bader_charge_e": -1.7}, "P": {"coordination": 4.2, "bond_A": 2.234, "bader_charge_e": -1.15}}}, "gap_eV": {"r²SCAN+rVV10": 1.8, "HSE06": 2.6}}}}, "lowest_free_path_found": {"search": "PET-MAD relaxed 10 paths, towards 1 reversed state. The one that was kept, by its r²SCAN+rVV10 top, began as the route by the layered hexagonal structure, taken by single columns. It has 22 high summits in PET-MAD, of which r²SCAN+rVV10 refined 1.", "barrier_meV_per_formula_unit": {"r²SCAN+rVV10": 117.0, "r²SCAN": 110.2, "PBEsol": 109.8, "LDA": 117.7, "HSE06": 106.5}, "r²SCAN+rVV10": {"barrier_eV_per_cell": 5.62, "barrier_over_the_lowest_uniform_one": 0.24, "columns_at_the_top": {"under a fifth of the way": 7, "on their way": 1, "over four fifths of the way": 16}}, "top": {"r²SCAN+rVV10": {"a_A": 3.203, "c_A": 5.298, "c_over_a": 1.654, "mean_u": 0.5468, "least_and_most_buckling_of_a_column_A": [-0.69, 0.69], "volume_per_cation_site_A3": 23.53, "by_element": {"Ga": {"coordination": 3.9, "bond_A": 1.946, "bader_charge_e": 1.66}, "N": {"coordination": 3.9, "bond_A": 1.944, "bader_charge_e": -1.67}, "P": {"coordination": 4.0, "bond_A": 2.202, "bader_charge_e": -1.08}}}, "gap_eV": {"r²SCAN+rVV10": 2.06, "HSE06": 2.91}}}, "changes": {"from": "GaN, stress-free", "the barrier to uniform reversal by the layered hexagonal structure, in meV per formula unit": {"r²SCAN+rVV10": 3.1, "r²SCAN": 1.7, "PBEsol": 1.8, "LDA": 2.2, "HSE06": 2.6, "methods_agree_on_the_sign": "too close to tell"}, "the barrier on the lowest free path found, in meV per formula unit": {"r²SCAN+rVV10": -9.2, "r²SCAN": -9.8, "PBEsol": -8.7, "LDA": -8.9, "HSE06": -9.9, "methods_agree_on_the_sign": "yes"}, "the polarisation that reverses by the layered hexagonal structure, in μC/cm²": {"r²SCAN+rVV10": -1.1, "r²SCAN": -1.1, "PBEsol": -1.0, "LDA": -1.2, "methods_agree_on_the_sign": "yes"}}, "r²SCAN+rVV10_structure_at_the_top_by_the_layered_hexagonal_structure": {"cell_A": [[9.933, 0.0, 0.0], [0.0, 11.469, 0.0], [0.0, 0.0, 9.542]], "fractional_positions": {"Ga": "0.0012 0.9997 0.9711; 0.1667 0.2503 0.9723; 0.0016 0.1652 0.2192; 0.1666 0.4172 0.2191; 0.0011 0.9996 0.4672; 0.1667 0.2503 0.4660; 0.0036 0.1637 0.7191; 0.1666 0.4158 0.7192; 0.0004 0.5002 0.9769; 0.1667 0.7490 0.9628; 0.0020 0.6682 0.2191; 0.1666 0.9149 0.2192; 0.0005 0.5002 0.4613; 0.1667 0.7490 0.4755; 0.9978 0.6659 0.7193; 0.1666 0.9148 0.7191; 0.3322 0.9997 0.9711; 0.4993 0.2485 0.9772; 0.3317 0.1652 0.2192; 0.4984 0.4154 0.2192; 0.3322 0.9997 0.4672; 0.4993 0.2485 0.4612; 0.3297 0.1638 0.7191; 0.4782 0.4043 0.7192; 0.3329 0.5002 0.9769; 0.4992 0.7516 0.9765; 0.3312 0.6682 0.2192; 0.4991 0.9185 0.2192; 0.3330 0.5001 0.4614; 0.4992 0.7515 0.4618; 0.3354 0.6658 0.7192; 0.4978 0.9213 0.7191; 0.6667 0.0005 0.9674; 0.8341 0.2485 0.9771; 0.6666 0.1641 0.2192; 0.8349 0.4154 0.2192; 0.6667 0.0004 0.4709; 0.8341 0.2485 0.4612; 0.6666 0.1682 0.7191; 0.8551 0.4043 0.7191; 0.6667 0.5002 0.9835; 0.8342 0.7516 0.9766; 0.6666 0.6693 0.2191; 0.8342 0.9185 0.2191; 0.6667 0.5002 0.4548; 0.8342 0.7515 0.4617; 0.6666 0.6912 0.7192; 0.8354 0.9213 0.7192", "N": "0.0017 0.9993 0.2192; 0.1667 0.2506 0.2191; 0.0011 0.1659 0.4668; 0.1667 0.4166 0.4659; 0.0027 0.9995 0.7191; 0.1666 0.2501 0.7192; 0.0011 0.1659 0.9715; 0.1666 0.4166 0.9725; 0.0021 0.5028 0.2191; 0.1667 0.7498 0.2191; 0.9993 0.6665 0.4745; 0.1667 0.9153 0.4693; 0.0051 0.4993 0.7191; 0.1667 0.7484 0.7192; 0.9994 0.6665 0.9638; 0.1667 0.9153 0.9690; 0.3316 0.9993 0.2192; 0.5002 0.2457 0.2193; 0.3322 0.1660 0.4668; 0.4974 0.4148 0.4511; 0.3306 0.9997 0.7191; 0.4952 0.2438 0.7191; 0.3322 0.1659 0.9716; 0.4974 0.4147 0.9873; 0.3313 0.5028 0.2192; 0.4959 0.7522 0.2192; 0.3340 0.6665 0.4746; 0.4996 0.9182 0.4678; 0.3282 0.4992 0.7192; 0.4967 0.7571 0.7191; 0.3340 0.6665 0.9638; 0.4996 0.9182 0.9705; 0.6666 0.9992 0.2192; 0.8332 0.2457 0.2192; 0.6667 0.1670 0.4734; 0.8359 0.4147 0.4511; 0.6667 0.0010 0.7191; 0.8381 0.2438 0.7191; 0.6666 0.1671 0.9650; 0.8359 0.4147 0.9872; 0.6667 0.5003 0.2192; 0.8374 0.7522 0.2189; 0.6667 0.6701 0.4509; 0.8337 0.9181 0.4677; 0.8365 0.7571 0.7194; 0.6666 0.6701 0.9874; 0.8337 0.9182 0.9706", "P": "0.6667 0.5010 0.7191"}}, "run_times": ["one route's r²SCAN+rVV10 relaxations and elastic bands in our DFT code, with starts and steps from PET-MAD (96 atoms): 622 s on 8 vCPUs (AMD EPYC 9755).", "a search for paths with PET-MAD, and its r²SCAN+rVV10 saddles in our DFT code, 2 runs (96 atoms): 2,451 to 6,620 s each on 16 vCPUs (AMD EPYC 9755, Intel Xeon 6975P-C).", "r²SCAN+rVV10 single points in our DFT code, with a search for lower electronic states and Bader charges (96 atoms): 838 s on 8 vCPUs (AMD EPYC 9755).", "the phases, bands and saddle relaxed again in r²SCAN, in our DFT code, with steps from PET-MAD (96 atoms): 893 s on 8 vCPUs (AMD EPYC 9755).", "r²SCAN single points in our DFT code, with a search for lower electronic states (96 atoms): 340 s on 8 vCPUs (AMD EPYC 9755).", "the phases, bands and saddle relaxed again in PBEsol, in our DFT code, with steps from PET-MAD (96 atoms): 534 s on 8 vCPUs (AMD EPYC 9755).", "PBEsol single points in our DFT code, with a search for lower electronic states (96 atoms): 180 s on 8 vCPUs (AMD EPYC 9755).", "the phases, bands and saddle relaxed again in LDA, in our DFT code, with steps from PET-MAD (96 atoms): 433 s on 8 vCPUs (AMD EPYC 9755).", "LDA single points in our DFT code, with a search for lower electronic states (96 atoms): 202 s on 8 vCPUs (AMD EPYC 9755).", "HSE06 single points in our DFT code, with a search for lower electronic states (96 atoms): 56 s on one H100.", "r²SCAN+rVV10 single points in our DFT code, with a search for lower electronic states and Berry phases (96 atoms): 202 s on 8 vCPUs (AMD EPYC 9755).", "r²SCAN single points in our DFT code, with a search for lower electronic states and Berry phases (96 atoms): 207 s on 8 vCPUs (AMD EPYC 9755).", "PBEsol single points in our DFT code, with a search for lower electronic states and Berry phases (96 atoms): 137 s on 8 vCPUs (AMD EPYC 9755).", "LDA single points in our DFT code, with a search for lower electronic states and Berry phases (96 atoms): 160 s on 8 vCPUs (AMD EPYC 9755)."]}